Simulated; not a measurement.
{"formula": "GaPO4", "space_group": "C222_1", "property": "second-order optical susceptibility", "method": {"name": "r²SCAN perturbation theory to third order, for the electrons at low frequency with the ions held", "program": "The DFT code, with our own scripts for the figures over directions", "known_error": "In our tests on 17 crystals with gaps over 1.5 eV in r²SCAN, a main entry was typically 15% from the one measured with infrared light and at worst 3 times it, in NaNO₂, and small entries were far rougher."}, "notes": ["The response has local fields but no excitons, and keeps r²SCAN's own gap, which is about 5.4 eV on its k-mesh, though a mesh can miss the band edges.", "d is half of χ⁽²⁾, in Voigt's notation with x, y and z along a, b and c. Symmetry, and Kleinman's at low frequency, gives the entries that aren't listed, and all change sign in the inverted crystal.", "A powder's d is Kurtz and Perry's root mean square over orientations, which ignores phase matching. The largest d is a size, without its sign.", "Miller's ratio is the powder's d over the cube of the mean linear susceptibility.", "A direction in square brackets is a lattice vector's.", "The remaining notes are on the crystal's structure and ground state.", "A real form can lie above another if it is made at high pressure or temperature. DFT can also misrank two forms, as r²SCAN puts rutile above anatase, and hcp Co above bcc.", "The gap in r²SCAN is typically 20 to 30% too narrow, by our tests."], "caution": "The crystal's structure or ground state is in some doubt; see the notes after the results.", "structure": {"cell": {"a": 6.963, "b": 6.986, "c": 6.887}, "sites": [["Ga", "4a", 0.1842, 0, 0], ["P", "4b", 0, 0.3198, 0.25], ["O", "8c", 0.0272, 0.1984, 0.0664], ["O", "8c", 0.1773, 0.4463, 0.2827]], "relaxed_in": "r²SCAN", "starting_structure": "a measured one from the Crystallography Open Database"}, "values": {"powder_d_pm_per_V": 0.58, "largest_d_with_pump_and_harmonic_polarised_alike_pm_per_V": 0.79, "light_polarised_for_that_d": "along [111]", "d_pm_per_V": {"d14": -0.68}, "refractive_indices_for_light_polarised": {"along a": 1.571, "along b": 1.568, "along c": 1.562}, "miller_ratio_pm_per_V": 0.187}, "measured": ["Measured on GaPO4 (P3121): refractive index 1.599 (single crystal, in the basal plane).", "Measured on GaPO4 (P3121): refractive index 1.611 (single crystal, along c)."], "ground_state": {"method": "r²SCAN", "program": "dft", "energy_above_hull_meV_per_atom": 8, "magnetic_order": "none"}, "notes_on_the_results": {"notes": ["The remaining notes are on the crystal's structure and ground state.", "The crystal lies 8 meV per atom above another structure of this formula, a measured one (COD 1518035) in space group P3_121."]}, "run_times": {"this_property": ["r²SCAN DFPT Raman tensors and χ⁽²⁾ with their ground state (12 atoms, 48 k-points, further k-points of its own for the field's response): 27 s on 16 vCPUs (AMD EPYC)."]}}